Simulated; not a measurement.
{"formula": "ScS", "space_group": "Fm-3m", "property": "surface energy and work function", "of": {"face": "(1 1 1)", "terminations": ["S, with Sc at 1.50 Å beneath it as cut", "Sc, with S at 1.50 Å beneath it as cut"]}, "method": {"name": "r²SCAN on a slab", "program": "dft", "known_error": "In our r²SCAN tests, work functions were 0.2 eV too low on average and up to 0.7 (37 faces of 16 crystals), and five elements' mean surface energies within 21% of measurement; compounds' are untested."}, "notes": ["The surface stress is rough: in our test on one face of a metal, it went from 0.8 to 1.9 N/m with the mesh and the thickness.", "The cut breaks 25.5 Sc–S (2.60 Å) and 25.5 Sc–Sc (3.68 Å) bonds per nm², for the two new faces together.", "The slab's two sides differ, so its energy and stress are their means, and any pair of numbers is in the order of the terminations.", "The slab is bare and stoichiometric. A learned potential (PET-OMat) chose its cut and starting positions, from which r²SCAN relaxed it, with its middle held. A reconstruction may have been missed, and no other thickness was tried.", "The remaining notes are on the crystal's structure and ground state.", "A real form can lie above another if it is made at high pressure or temperature. DFT can also misrank two forms, as r²SCAN puts rutile above anatase, and hcp Co above bcc."], "caution": "The crystal's structure or ground state is in some doubt; see the notes after the results.", "values": {"mean_surface_energy_J_per_m2": 1.41, "work_function_eV": [5.31, 4.03], "mean_tensile_surface_stress_averaged_over_directions_N_per_m": 0.7, "outer_atoms_move_out_from_slab_middle_A": [{"S": 0.0}, {"Sc": -0.11}]}, "structure": {"cell": {"a": 5.209}, "sites": [["Sc", "4a", 0, 0, 0], ["S", "4b", 0.5, 0.5, 0.5]], "relaxed_in": "r²SCAN", "starting_structure": "a calculated one from the Materials Project", "slab": {"atoms": 10, "thickness_A": 15.0, "surface_cell": {"a": 3.68, "b": 3.68, "gamma": 120.0}}}, "ground_state": {"method": "r²SCAN", "program": "dft", "energy_above_hull_meV_per_atom": 16, "magnetic_order": "none"}, "notes_on_the_results": {"notes": ["Another cut of this face gives 1.49 J/m².", "Another cut of this face gives 1.28 J/m².", "The remaining notes are on the crystal's structure and ground state.", "The crystal lies 16 meV per atom above another structure of this formula, one built by analogy with a form of ScTe, in space group P6_3/mmc."]}, "run_times": {"this_property": ["The learned potential PET-OMat, first guess at the structure, which DFT may not use (2 atoms): 7 s on 4 vCPUs (AMD EPYC).", "The learned potential PET-OMat, screening and relaxations of candidate slabs, 3 runs (at most 112 atoms): from 17 s (1 face) to 38 s (7 faces) on 16 vCPUs (AMD EPYC), summing to 75 s.", "r²SCAN relaxation in a fixed cell, 6 runs (cell with vacuum): from 7 s (10 atoms, 100 k-points, 3 steps) to 78 s (20 atoms, 60 k-points, 4 steps) on 16 vCPUs, summing to 3.5 min.", "r²SCAN single point, 7 runs: from 9 s (2 atoms, 4,950 k-points) to 36 s (4 atoms, 3,168 k-points) on 4 vCPUs (AMD EPYC), summing to 2.2 min.", "r²SCAN single point, 4 runs (cell with vacuum): from 8 s (16 atoms, 165 k-points) to 49 s (32 atoms, 88 k-points) on 16 vCPUs, summing to 98 s.", "Together these used 1.9 vCPU-hours.", "These runs were for 6 cuts of its faces together."]}}